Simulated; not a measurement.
{"formula": "Cs3HgMn2Cl9", "space_group": "R-3m", "property": "altermagnetism and spin splitting", "method": {"name": "r²SCAN+U+rVV10 (U = 1.7 eV on Mn)", "program": "dft", "known_error": "Its classing of a given order agreed with a second analysis for all 137 antiferromagnets in our tests, so it is as sure as the calculated order and structure."}, "notes": ["These values belong to the calculated collinear order, which may well not be the real one, and another order would have others.", "The values leave out spin–orbit coupling.", "The remaining notes are on the crystal's structure and ground state.", "In our tests on five chlorides and bromides, the gap in r²SCAN with a U was up to 1.5 eV too narrow.", "r²SCAN+U+rVV10 can choose the wrong magnetic order, or give one to a crystal that really has none."], "structure": {"cell": {"a": 7.252, "c": 27.785}, "sites": [["Cs", "3a", 0, 0, 0], ["Cs", "6c", 0, 0, 0.2207], ["Hg", "3b", 0, 0, 0.5], ["Mn", "6c", 0, 0, 0.3839], ["Cl", "9e", 0.5, 0, 0], ["Cl", "18h", 0.164, 0.836, 0.5606]], "relaxed_in": "r²SCAN+U+rVV10 (U = 1.7 eV on Mn)", "starting_structure": "a calculated one, made by putting other elements into a structure from the Materials Project or the Crystallography Open Database and relaxing it with the learned potential PET-OMat"}, "values": {"is_altermagnet": false, "largest_spin_moment_within_a_sphere_μB": 4.47}, "ground_state": {"method": "r²SCAN+U+rVV10", "program": "dft", "energy_above_hull_meV_per_atom": 9, "magnetic_order": "antiferromagnetic"}, "notes_on_the_results": {"notes": ["In the calculated order, spins are opposed in all of the Mn–Mn pairs at 5.04 Å and in all at 6.45 Å. The real crystal's pattern can be another.", "It isn't an altermagnet, since an inversion takes one spin's atoms to the other's, which makes the two spins' bands the same at every k-point. None of the orders that were searched is one."]}}